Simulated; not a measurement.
{"formula": "RbSiHSe3", "space_group": "C2/m", "property": "Bader charges", "method": {"name": "r²SCAN+rVV10, with Bader's analysis of the density", "program": "our DFT code", "known_error": "In our tests on over 100 crystals, our DFT code's and VASP's mean charges of an element differed by 0.01 e in the median, and by about 0.3 e at most, in perchlorates, where our DFT code's match a calculation with all the electrons."}, "notes": ["Sites are numbered by element in the order of the structure's list, and are given only where an element's atoms differ by 0.05 e or more.", "A Bader charge is not an oxidation state: in a salt it's usually smaller, and in an alloy it also counts how the atoms share the space.", "Our own script averages the atoms' charges, and gives any maximum of the density on a bond between two like atoms of a non-metal or metalloid to those atoms.", "The remaining notes are on the crystal's structure and ground state.", "The gap in r²SCAN+rVV10 is typically 20 to 30% too narrow, by our tests."], "structure": {"cell": {"a": 13.211, "b": 7.435, "c": 6.578, "beta": 110.47}, "sites": [["Rb", "4i", 0.1484, 0, 0.7606], ["Si", "4i", 0.4353, 0, 0.6478], ["H", "4g", 0, 0.2439, 0], ["Se", "4i", 0.3795, 0, 0.274], ["Se", "8j", 0.1157, 0.241, 0.2418]], "relaxed_in": "r²SCAN+rVV10", "starting_structure": "a calculated one from the Alexandria database"}, "values": {"mean_charges_e": {"Rb": 0.84, "Si": 2.25, "H": 0.12, "Se": -1.07}, "charges_of_unlike_sites_e": {"Se1": -1.2, "Se2": -1.01}, "mean_basin_volumes_Å3": {"Rb": 29.3, "Si": 8.2, "H": 4.7, "Se": 36.4}}, "ground_state": {"method": "r²SCAN+rVV10", "program": "our DFT code", "energy_above_hull_meV_per_atom": 20, "magnetic_order": "none"}, "run_times": {"this_property": ["Our DFT code, r²SCAN+rVV10 single point with Bader charges (12 atoms, 135 k-points): 10 s on 16 vCPUs (Intel Xeon)."]}}